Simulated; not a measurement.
{"formula": "NiPt3Se8", "space_group": "R-3m", "property": "band gap", "method": {"name": "HSE06, without phonons or spin–orbit coupling, but for the values that name the coupling", "program": "dft", "known_error": "In our tests HSE06 closed several narrow gaps, of up to 0.3 eV, and an optical one of 0.75 eV. A zero can also be false where the real crystal has a lower symmetry."}, "notes": ["The calculation keeps the crystal's symmetry, so it could miss a gap that needs orbitals or charges to order, or atoms to pair."], "structure": {"cell": {"a": 7.296, "c": 17.056}, "sites": [["Ni", "3a", 0, 0, 0], ["Pt", "9e", 0.5, 0, 0], ["Se", "6c", 0, 0, 0.2548], ["Se", "18h", 0.161, 0.839, 0.0759]], "relaxed_in": "r²SCAN+rVV10", "starting_structure": "a calculated one from the Alexandria database"}, "values": {"band_gap_eV": 0.0, "band_gap_with_spin_orbit_eV": 0.0}, "ground_state": {"method": "r²SCAN+rVV10", "program": "dft", "energy_above_hull_meV_per_atom": 28, "band_gap_eV": 0.0, "band_gap_with_spin_orbit_eV": 0.0, "magnetic_order": "none"}, "notes_on_the_results": {"notes": ["The valence and conduction bands overlap, by at least 0.04 eV.", "When HSE06 is made self-consistent with spin–orbit coupling, any gap is still under 0.05 eV.", "The remaining notes are on the crystal's structure and ground state.", "The crystal's relaxation began in space group C2/m with 12 atoms in the primitive cell, and ended within 0.03 Å of the higher symmetry of space group R-3m."]}, "run_times": {"this_property": ["HSE06 single point with band energies (12 atoms, 60 k-points, bands at 6 k-points): 3.9 min on 16 vCPUs (AMD EPYC).", "HSE06 single point (12 atoms, 60 k-points): 2.6 min on 16 vCPUs (AMD EPYC).", "HSE06+SOC single point with band energies (12 atoms, 60 k-points, bands at 3 k-points): 5.4 min on 32 vCPUs (AMD EPYC).", "Together these used 4.6 vCPU-hours."]}}